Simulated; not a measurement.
{"material": "amorphous Si₀.₉Nb₀.₁O₂.₀₅ on Si", "family": "amorphous insulators on silicon, germanium and other cubic channels", "design": {"channel": "Si", "host": "Si", "guest": "Nb", "share": 0.1, "nitrogen": 0}, "what": "one periodic stack of amorphous Si₀.₉Nb₀.₁O₂.₀₅ and Si(001), with two interfaces", "formula": "Nb4O100Si125", "method": "A stack is periodic, with two abrupt interfaces on Si(001), and has no native oxide, interlayer, hydrogen or fixed charge. The insulator has just enough extra anions to take the electrons of the faces' cut bonds. The insulator was melted and quenched between the faces by the learned potential PET-MAD, with every mass set to 25 u, under restraints that keep the channel whole, its back bonds free of anions, the anions apart and the film unpolarised. Then r²SCAN relaxed it for up to about eight steps at one k-point, with the channel's inner planes held, and lined up the two sides by the potentials at their atoms. The insulator's edges are medians over 6 cells of the glass alone, which PET-MAD quenched and r²SCAN relaxed. They are from PBE0 with 1/ε∞ of exact exchange, in one snapshot of PET-MAD's zero-point and 300 K vibrations. The channel's edges are HSE06's at r²SCAN's lattice, with the valence edge raised as spin–orbit coupling raises r²SCAN's. The code is our DFT code, but for the channel's lattice and spin–orbit shift and the glass's ε∞, which are VASP's.", "check_against_measurements": {"summary": "This method failed its check, against internal photoemission from one group on 12 channels and photoemission from seven groups on silicon. Between channels, a change in the insulator's conduction edge over the channel's valence edge was 0.68 eV off (root mean square), where 0.5 was allowed and predicting no change gives 0.70. A change of insulator was 0.69 eV off for electrons, against 0.64, and 0.87 for holes, against 0.92. Without silica, both were about twice as far off as predicting no change. Against internal photoemission, the conduction edges of insulators other than silica lay 0.5 eV too low on silicon, on average, and 0.5 eV too high on germanium. Barriers for holes were 0.7 eV too high on average, and Al₂O₃'s and HfO₂'s on silicon 0.9 to 2.3 eV too high. Nine of the alloy channels weren't compared, SiGe among them. The channel's gap, which the barrier for electrons subtracts, is unchecked, as are the density, the permittivity and the bonds.", "properties": {}}, "caveats": ["The potential feels no long-range field, and it sets where the ions near the interface end up, and so the interface's dipole. Melting eight pairs again in r²SCAN moved their mean barriers by up to 0.7 eV, and the standard errors leave that out.", "A stack has a gap if r²SCAN gives it over 0.3 eV at its one k-point. The others are averaged in, and the mean is unsound if they are the majority.", "By our own rule, a cell is partly crystallised if its cations' strongest Bragg peak is over half a perfect crystal's. Glassy ones have 0.15 to 0.4 of it, and some lie between.", "The hybrid's gaps of these glasses can miss those of real films by about 2 eV either way. Silica's is 9.9 eV against a measured 8.9 (Afanas'ev and Stesmans, 2000)."], "against_photoemission": "This very pair wasn't compared. In the check's SiO₂ on Si, the insulator's conduction edge over the channel's valence edge is 0.11 eV below the median of 3 series of measurements (whose values span 0.2 eV), and the barrier for holes is 1.13 eV above the median of 5 series of measurements (whose values span 0.5 eV). This design may miss by another amount.", "this_stack": {"electron_barrier_ev": 2.394, "hole_barrier_ev": 5.1, "r2scan_gap_at_one_k_point_ev": 0.69}, "mean_of_all_stacks": {"electron_barrier_ev": 2.1, "hole_barrier_ev": 5.392, "percent_with_a_gap": 60.0}, "partly_crystallised": false, "strongest_bragg_peak_of_the_cations": 0.244, "mean_atom_of_the_channel_faces": {"bonds_to_insulator_anions": 2.0, "bonds_to_insulator_cations": 0.0, "bonds_along_the_face": 0.0, "share_with_under_four_bonds": 0.0}, "largest_force_left_ev_angstrom": 0.11, "quench_ps": 13.8, "structure_from_learned_potential": {"lattice_angstrom": [[10.88, 0.0, 0.0], [0.0, 10.88, 0.0], [0.0, 0.0, 32.402]], "sites_fractional": [["Si", 0.9714, 0.9779, 0.418], ["Si", 0.2713, 0.2517, 0.4193], ["Si", 0.9684, 0.4665, 0.4172], ["Si", 0.2597, 0.7506, 0.4215], ["Si", 0.4543, 0.9699, 0.4175], ["Si", 0.7736, 0.2502, 0.4188], ["Si", 0.4873, 0.4474, 0.4277], ["Si", 0.7702, 0.7701, 0.4169], ["Si", 0.1252, 0.3665, 0.3798], ["Si", 0.3668, 0.1155, 0.3736], ["Si", 0.1213, 0.8662, 0.3799], ["Si", 0.3796, 0.6077, 0.3843], ["Si", 0.6234, 0.3585, 0.3799], ["Si", 0.8741, 0.1166, 0.3743], ["Si", 0.618, 0.8748, 0.3795], ["Si", 0.8698, 0.6184, 0.377], ["Si", 0.0012, 0.2467, 0.3355], ["Si", 0.2393, 0.9922, 0.3348], ["Si", 0.9975, 0.7448, 0.3361], ["Si", 0.2493, 0.4968, 0.3381], ["Si", 0.4978, 0.2435, 0.3354], ["Si", 0.7418, 0.996, 0.3352], ["Si", 0.4967, 0.7416, 0.3385], ["Si", 0.7413, 0.494, 0.3366], ["Si", 0.125, 0.125, 0.2938], ["Si", 0.375, 0.375, 0.2938], ["Si", 0.125, 0.625, 0.2938], ["Si", 0.375, 0.875, 0.2938], ["Si", 0.625, 0.125, 0.2938], ["Si", 0.875, 0.375, 0.2938], ["Si", 0.625, 0.625, 0.2938], ["Si", 0.875, 0.875, 0.2938], ["Si", 0.0, 0.0, 0.2518], ["Si", 0.25, 0.25, 0.2518], ["Si", 0.0, 0.5, 0.2518], ["Si", 0.25, 0.75, 0.2518], ["Si", 0.5, 0.0, 0.2518], ["Si", 0.75, 0.25, 0.2518], ["Si", 0.5, 0.5, 0.2518], ["Si", 0.75, 0.75, 0.2518], ["Si", 0.125, 0.375, 0.2099], ["Si", 0.375, 0.125, 0.2099], ["Si", 0.125, 0.875, 0.2099], ["Si", 0.375, 0.625, 0.2099], ["Si", 0.625, 0.375, 0.2099], ["Si", 0.875, 0.125, 0.2099], ["Si", 0.625, 0.875, 0.2099], ["Si", 0.875, 0.625, 0.2099], ["Si", 0.0, 0.25, 0.1679], ["Si", 0.25, 0.0, 0.1679], ["Si", 0.0, 0.75, 0.1679], ["Si", 0.25, 0.5, 0.1679], ["Si", 0.5, 0.25, 0.1679], ["Si", 0.75, 0.0, 0.1679], ["Si", 0.5, 0.75, 0.1679], ["Si", 0.75, 0.5, 0.1679], ["Si", 0.125, 0.125, 0.1259], ["Si", 0.375, 0.375, 0.1259], ["Si", 0.125, 0.625, 0.1259], ["Si", 0.375, 0.875, 0.1259], ["Si", 0.625, 0.125, 0.1259], ["Si", 0.875, 0.375, 0.1259], ["Si", 0.625, 0.625, 0.1259], ["Si", 0.875, 0.875, 0.1259], ["Si", 0.997, 0.002, 0.0863], ["Si", 0.2514, 0.2512, 0.0847], ["Si", 0.9992, 0.5051, 0.0833], ["Si", 0.2513, 0.7498, 0.0846], ["Si", 0.5015, 0.9994, 0.0815], ["Si", 0.7483, 0.2523, 0.0832], ["Si", 0.5084, 0.494, 0.0853], ["Si", 0.748, 0.7578, 0.0814], ["Si", 0.1312, 0.3826, 0.0437], ["Si", 0.3783, 0.1312, 0.0415], ["Si", 0.1265, 0.8828, 0.0462], ["Si", 0.3863, 0.6244, 0.0471], ["Si", 0.6338, 0.3796, 0.0386], ["Si", 0.8748, 0.1257, 0.0437], ["Si", 0.6228, 0.8823, 0.0345], ["Si", 0.8875, 0.6417, 0.0406], ["Si", 0.0277, 0.2301, 0.008], ["Si", 0.2288, 0.0223, 0.0042], ["Si", 0.9905, 0.7974, 0.9983], ["Si", 0.2781, 0.492, 0.0047], ["Si", 0.4762, 0.2803, 0.9998], ["Si", 0.7748, 0.9969, 0.9952], ["Si", 0.5203, 0.7155, 0.9992], ["Si", 0.7482, 0.5335, 0.001], ["O", 0.5666, 0.0616, 0.8996], ["Si", 0.0115, 0.3519, 0.6991], ["O", 0.3994, 0.9757, 0.7667], ["O", 0.814, 0.9382, 0.6009], ["O", 0.6059, 0.572, 0.7651], ["O", 0.784, 0.0376, 0.5295], ["Si", 0.8782, 0.694, 0.6849], ["Si", 0.7375, 0.9279, 0.5601], ["O", 0.9419, 0.5698, 0.8061], ["O", 0.8736, 0.8863, 0.9884], ["O", 0.2151, 0.8258, 0.7752], ["O", 0.1358, 0.9161, 0.649], ["O", 0.2895, 0.7278, 0.5524], ["O", 0.5779, 0.6574, 0.5208], ["O", 0.9095, 0.7868, 0.8395], ["O", 0.8316, 0.5035, 0.9605], ["Si", 0.5182, 0.8793, 0.6165], ["O", 0.2549, 0.7613, 0.9097], ["Nb", 0.2268, 0.9168, 0.5422], ["Si", 0.7927, 0.3815, 0.5659], ["O", 0.1107, 0.5708, 0.5968], ["Si", 0.6711, 0.3263, 0.8668], ["O", 0.5945, 0.0709, 0.7866], ["O", 0.5539, 0.7351, 0.6238], ["Si", 0.1742, 0.8695, 0.9296], ["O", 0.1993, 0.0543, 0.7355], ["O", 0.9706, 0.4482, 0.7343], ["O", 0.9709, 0.2888, 0.9663], ["O", 0.9356, 0.7341, 0.599], ["O", 0.8, 0.28, 0.5287], ["O", 0.5042, 0.5332, 0.6636], ["O", 0.9914, 0.1446, 0.902], ["O", 0.4908, 0.5272, 0.8324], ["O", 0.7511, 0.0626, 0.9505], ["O", 0.9829, 0.0162, 0.833], ["Si", 0.5029, 0.0185, 0.5049], ["O", 0.0019, 0.6255, 0.668], ["Si", 0.7269, 0.1622, 0.5103], ["O", 0.7185, 0.626, 0.8322], ["O", 0.5178, 0.2203, 0.9562], ["O", 0.5667, 0.465, 0.471], ["Si", 0.274, 0.9294, 0.7448], ["O", 0.7903, 0.9415, 0.7949], ["Si", 0.5944, 0.6551, 0.6643], ["O", 0.0729, 0.4074, 0.6571], ["Si", 0.6642, 0.9435, 0.7705], ["O", 0.3382, 0.4697, 0.6076], ["O", 0.8851, 0.6073, 0.888], ["O", 0.4268, 0.49, 0.534], ["Si", 0.3532, 0.5195, 0.8499], ["O", 0.7491, 0.2026, 0.8787], ["O", 0.3889, 0.9877, 0.5348], ["O", 0.3682, 0.8521, 0.4315], ["O", 0.0246, 0.665, 0.526], ["O", 0.0101, 0.0545, 0.4597], ["Si", 0.3647, 0.4792, 0.6573], ["O", 0.5566, 0.7295, 0.7052], ["O", 0.3435, 0.1759, 0.8991], ["Si", 0.2463, 0.2655, 0.8754], ["Si", 0.2498, 0.6799, 0.7793], ["O", 0.297, 0.38, 0.8486], ["Si", 0.3281, 0.653, 0.9326], ["O", 0.3666, 0.5557, 0.8981], ["O", 0.1586, 0.3169, 0.9123], ["O", 0.1888, 0.9205, 0.485], ["Si", 0.0155, 0.2817, 0.9191], ["O", 0.6802, 0.3859, 0.8205], ["O", 0.2159, 0.1711, 0.4573], ["Si", 0.9872, 0.5782, 0.7583], ["Si", 0.5319, 0.6981, 0.7527], ["O", 0.0128, 0.5235, 0.4609], ["Si", 0.0717, 0.0697, 0.8679], ["Si", 0.1042, 0.598, 0.49], ["Si", 0.2781, 0.9469, 0.657], ["O", 0.3139, 0.8744, 0.6993], ["O", 0.3775, 0.2157, 0.7592], ["O", 0.1237, 0.2738, 0.7193], ["Nb", 0.9721, 0.9097, 0.6247], ["O", 0.5807, 0.1389, 0.5206], ["O", 0.5882, 0.8157, 0.7779], ["Si", 0.8465, 0.1965, 0.6444], ["O", 0.8947, 0.6751, 0.7348], ["Si", 0.4746, 0.1018, 0.7586], ["Si", 0.6316, 0.0462, 0.6866], ["Si", 0.9782, 0.6211, 0.5719], ["Si", 0.1115, 0.5479, 0.6483], ["Si", 0.1411, 0.0685, 0.4833], ["O", 0.2658, 0.6162, 0.8249], ["O", 0.6974, 0.9643, 0.7221], ["O", 0.1671, 0.1681, 0.8478], ["O", 0.7356, 0.1752, 0.4603], ["O", 0.1338, 0.6106, 0.7576], ["O", 0.8915, 0.4966, 0.5673], ["O", 0.2475, 0.5734, 0.6679], ["O", 0.2407, 0.5796, 0.9656], ["O", 0.1331, 0.9563, 0.8923], ["O", 0.8727, 0.8717, 0.4317], ["O", 0.7053, 0.438, 0.8977], ["O", 0.2598, 0.9483, 0.9616], ["O", 0.7456, 0.6388, 0.6676], ["O", 0.5227, 0.1206, 0.7108], ["Nb", 0.2756, 0.2034, 0.7097], ["O", 0.7121, 0.7127, 0.4589], ["O", 0.8995, 0.8372, 0.6726], ["O", 0.1574, 0.0889, 0.532], ["O", 0.763, 0.8019, 0.5345], ["O", 0.9355, 0.3831, 0.8957], ["O", 0.374, 0.3504, 0.4367], ["O", 0.1924, 0.6845, 0.4617], ["O", 0.0637, 0.7992, 0.9542], ["O", 0.2971, 0.0963, 0.663], ["O", 0.7831, 0.9613, 0.877], ["O", 0.1884, 0.5016, 0.5166], ["O", 0.8093, 0.2984, 0.6079], ["Si", 0.8653, 0.9269, 0.8366], ["O", 0.386, 0.6696, 0.7586], ["O", 0.3452, 0.3499, 0.6815], ["Si", 0.5669, 0.5097, 0.5195], ["O", 0.8957, 0.2729, 0.6845], ["O", 0.1269, 0.1271, 0.9919], ["Si", 0.7167, 0.0711, 0.9014], ["O", 0.5642, 0.9557, 0.6553], ["O", 0.5306, 0.2922, 0.8772], ["O", 0.4426, 0.7195, 0.9561], ["O", 0.4642, 0.0573, 0.4582], ["O", 0.6361, 0.6257, 0.9879], ["O", 0.3745, 0.3862, 0.9885], ["Si", 0.6258, 0.5254, 0.8122], ["Nb", 0.2908, 0.5599, 0.5595], ["O", 0.8683, 0.3619, 0.4305], ["O", 0.6604, 0.4473, 0.5526], ["O", 0.9491, 0.0901, 0.6346], ["Si", 0.8639, 0.6468, 0.8402], ["O", 0.58, 0.8922, 0.4939], ["O", 0.0909, 0.8997, 0.5744], ["Si", 0.8394, 0.4855, 0.9114], ["Si", 0.4871, 0.185, 0.9086], ["Si", 0.6575, 0.7669, 0.5015], ["O", 0.5914, 0.9264, 0.5753], ["O", 0.7188, 0.1357, 0.6605], ["O", 0.3656, 0.9008, 0.6171]]}, "structure_after_r2scan": {"lattice_angstrom": [[10.88, 0.0, 0.0], [0.0, 10.88, 0.0], [0.0, 0.0, 32.402]], "sites_fractional": [["Si", 0.973, 0.9819, 0.4169], ["Si", 0.2731, 0.2581, 0.4179], ["Si", 0.9702, 0.4712, 0.4165], ["Si", 0.2629, 0.7552, 0.4202], ["Si", 0.456, 0.9743, 0.4162], ["Si", 0.7765, 0.2556, 0.4178], ["Si", 0.4868, 0.4543, 0.426], ["Si", 0.7722, 0.7753, 0.4163], ["Si", 0.1262, 0.371, 0.3793], ["Si", 0.3675, 0.1195, 0.3729], ["Si", 0.1229, 0.8693, 0.3796], ["Si", 0.3812, 0.6114, 0.3835], ["Si", 0.6245, 0.3622, 0.3798], ["Si", 0.8756, 0.1206, 0.3737], ["Si", 0.6199, 0.8785, 0.3791], ["Si", 0.8699, 0.6218, 0.3769], ["Si", 0.0032, 0.2494, 0.3351], ["Si", 0.2406, 0.9939, 0.3344], ["Si", 0.9989, 0.7468, 0.3359], ["Si", 0.2511, 0.4992, 0.3375], ["Si", 0.4998, 0.246, 0.335], ["Si", 0.744, 0.9981, 0.3348], ["Si", 0.4984, 0.7443, 0.338], ["Si", 0.7431, 0.4959, 0.3363], ["Si", 0.125, 0.125, 0.2938], ["Si", 0.375, 0.375, 0.2938], ["Si", 0.125, 0.625, 0.2938], ["Si", 0.375, 0.875, 0.2938], ["Si", 0.625, 0.125, 0.2938], ["Si", 0.875, 0.375, 0.2938], ["Si", 0.625, 0.625, 0.2938], ["Si", 0.875, 0.875, 0.2938], ["Si", 0.0, 0.0, 0.2518], ["Si", 0.25, 0.25, 0.2518], ["Si", 0.0, 0.5, 0.2518], ["Si", 0.25, 0.75, 0.2518], ["Si", 0.5, 0.0, 0.2518], ["Si", 0.75, 0.25, 0.2518], ["Si", 0.5, 0.5, 0.2518], ["Si", 0.75, 0.75, 0.2518], ["Si", 0.125, 0.375, 0.2099], ["Si", 0.375, 0.125, 0.2099], ["Si", 0.125, 0.875, 0.2099], ["Si", 0.375, 0.625, 0.2099], ["Si", 0.625, 0.375, 0.2099], ["Si", 0.875, 0.125, 0.2099], ["Si", 0.625, 0.875, 0.2099], ["Si", 0.875, 0.625, 0.2099], ["Si", 0.0, 0.25, 0.1679], ["Si", 0.25, 0.0, 0.1679], ["Si", 0.0, 0.75, 0.1679], ["Si", 0.25, 0.5, 0.1679], ["Si", 0.5, 0.25, 0.1679], ["Si", 0.75, 0.0, 0.1679], ["Si", 0.5, 0.75, 0.1679], ["Si", 0.75, 0.5, 0.1679], ["Si", 0.125, 0.125, 0.1259], ["Si", 0.375, 0.375, 0.1259], ["Si", 0.125, 0.625, 0.1259], ["Si", 0.375, 0.875, 0.1259], ["Si", 0.625, 0.125, 0.1259], ["Si", 0.875, 0.375, 0.1259], ["Si", 0.625, 0.625, 0.1259], ["Si", 0.875, 0.875, 0.1259], ["Si", 0.9951, 0.0031, 0.0863], ["Si", 0.2515, 0.2513, 0.0843], ["Si", 0.9988, 0.5053, 0.0832], ["Si", 0.25, 0.7507, 0.0848], ["Si", 0.5004, 0.0005, 0.0814], ["Si", 0.7478, 0.2521, 0.0832], ["Si", 0.5069, 0.495, 0.0852], ["Si", 0.7479, 0.7577, 0.0812], ["Si", 0.1298, 0.3826, 0.0433], ["Si", 0.3778, 0.1312, 0.0403], ["Si", 0.1244, 0.8832, 0.0463], ["Si", 0.3825, 0.6245, 0.0469], ["Si", 0.6325, 0.3796, 0.0387], ["Si", 0.872, 0.1252, 0.0429], ["Si", 0.6206, 0.8821, 0.0343], ["Si", 0.8863, 0.6406, 0.0399], ["Si", 0.0253, 0.2301, 0.0079], ["Si", 0.2249, 0.0236, 0.0043], ["Si", 0.987, 0.7985, 0.9989], ["Si", 0.2775, 0.4907, 0.0041], ["Si", 0.4769, 0.282, 0.9993], ["Si", 0.7719, 0.9955, 0.9945], ["Si", 0.5174, 0.7156, 0.9997], ["Si", 0.7438, 0.5336, 0.001], ["O", 0.5583, 0.064, 0.8993], ["Si", 0.0127, 0.3621, 0.6974], ["O", 0.4066, 0.9822, 0.7623], ["O", 0.8097, 0.9469, 0.6013], ["O", 0.603, 0.5761, 0.7626], ["O", 0.7823, 0.0492, 0.5301], ["Si", 0.8775, 0.7051, 0.683], ["Si", 0.735, 0.9386, 0.56], ["O", 0.9385, 0.5766, 0.8041], ["O", 0.8702, 0.8852, 0.9866], ["O", 0.2191, 0.8367, 0.7758], ["O", 0.134, 0.933, 0.6474], ["O", 0.2873, 0.737, 0.5513], ["O", 0.5762, 0.6692, 0.5198], ["O", 0.9011, 0.7886, 0.8393], ["O", 0.8199, 0.5025, 0.959], ["Si", 0.5166, 0.8923, 0.616], ["O", 0.2515, 0.7605, 0.9096], ["Nb", 0.2258, 0.9277, 0.5404], ["Si", 0.7921, 0.3936, 0.564], ["O", 0.1096, 0.5813, 0.5954], ["Si", 0.6644, 0.3258, 0.8641], ["O", 0.5984, 0.0767, 0.7854], ["O", 0.5514, 0.748, 0.6232], ["Si", 0.1712, 0.8676, 0.9303], ["O", 0.2023, 0.065, 0.7363], ["O", 0.9715, 0.4598, 0.7321], ["O", 0.9659, 0.2921, 0.967], ["O", 0.9358, 0.7454, 0.5971], ["O", 0.7993, 0.2906, 0.5274], ["O", 0.5026, 0.5438, 0.662], ["O", 0.9873, 0.1454, 0.9033], ["O", 0.4847, 0.5237, 0.8285], ["O", 0.7463, 0.0598, 0.9493], ["O", 0.9801, 0.0173, 0.8344], ["Si", 0.5027, 0.0291, 0.5034], ["O", 0.9987, 0.6333, 0.6658], ["Si", 0.7265, 0.1721, 0.5093], ["O", 0.713, 0.625, 0.8299], ["O", 0.5226, 0.2302, 0.9546], ["O", 0.5643, 0.4766, 0.4696], ["Si", 0.2755, 0.9383, 0.744], ["O", 0.7952, 0.9461, 0.7925], ["Si", 0.5923, 0.6659, 0.6631], ["O", 0.0758, 0.4169, 0.6556], ["Si", 0.6679, 0.9498, 0.7688], ["O", 0.3354, 0.477, 0.6069], ["O", 0.8775, 0.6049, 0.8863], ["O", 0.427, 0.5015, 0.5339], ["Si", 0.3504, 0.5223, 0.849], ["O", 0.742, 0.2029, 0.8773], ["O", 0.3881, 0.9979, 0.5333], ["O", 0.3711, 0.8564, 0.4311], ["O", 0.0252, 0.6746, 0.5242], ["O", 0.0097, 0.0613, 0.4585], ["Si", 0.3625, 0.4898, 0.6564], ["O", 0.5534, 0.7388, 0.7041], ["O", 0.3375, 0.1862, 0.902], ["Si", 0.2396, 0.2708, 0.8767], ["Si", 0.2499, 0.6893, 0.7792], ["O", 0.2897, 0.3846, 0.8492], ["Si", 0.3277, 0.6535, 0.9321], ["O", 0.3726, 0.5622, 0.8963], ["O", 0.1487, 0.3245, 0.9121], ["O", 0.1916, 0.9295, 0.4831], ["Si", 0.0073, 0.2841, 0.9196], ["O", 0.6757, 0.385, 0.8175], ["O", 0.2175, 0.179, 0.4565], ["Si", 0.9862, 0.589, 0.7568], ["Si", 0.5321, 0.7053, 0.7517], ["O", 0.0145, 0.5307, 0.4599], ["Si", 0.0686, 0.0704, 0.8696], ["Si", 0.1058, 0.6058, 0.4888], ["Si", 0.2762, 0.9596, 0.6564], ["O", 0.3071, 0.8823, 0.6981], ["O", 0.3818, 0.2227, 0.7587], ["O", 0.1222, 0.2828, 0.7187], ["Nb", 0.9722, 0.9206, 0.6221], ["O", 0.5797, 0.1498, 0.5191], ["O", 0.5926, 0.8215, 0.7764], ["Si", 0.8485, 0.2081, 0.6417], ["O", 0.8946, 0.6858, 0.7329], ["Si", 0.4807, 0.1103, 0.7568], ["Si", 0.636, 0.0572, 0.6852], ["Si", 0.9784, 0.632, 0.5701], ["Si", 0.1108, 0.5583, 0.6468], ["Si", 0.1413, 0.076, 0.4811], ["O", 0.2642, 0.6206, 0.8239], ["O", 0.7, 0.9724, 0.7204], ["O", 0.1645, 0.1688, 0.8496], ["O", 0.738, 0.1808, 0.4595], ["O", 0.1323, 0.6244, 0.7566], ["O", 0.8915, 0.508, 0.5657], ["O", 0.2461, 0.5861, 0.6666], ["O", 0.241, 0.5754, 0.964], ["O", 0.1282, 0.9554, 0.8934], ["O", 0.8749, 0.8764, 0.4314], ["O", 0.695, 0.4393, 0.8948], ["O", 0.2567, 0.9468, 0.9621], ["O", 0.7438, 0.6506, 0.6662], ["O", 0.5316, 0.1358, 0.7099], ["Nb", 0.2757, 0.2143, 0.7102], ["O", 0.7143, 0.7213, 0.459], ["O", 0.9016, 0.8475, 0.6706], ["O", 0.1546, 0.0953, 0.5301], ["O", 0.7614, 0.813, 0.5344], ["O", 0.9231, 0.38, 0.8954], ["O", 0.3745, 0.3569, 0.4362], ["O", 0.1962, 0.6912, 0.4611], ["O", 0.0616, 0.7959, 0.9549], ["O", 0.2988, 0.1079, 0.6637], ["O", 0.772, 0.9632, 0.8746], ["O", 0.1882, 0.5093, 0.5161], ["O", 0.8078, 0.312, 0.6063], ["Si", 0.8611, 0.9297, 0.836], ["O", 0.3859, 0.6801, 0.7582], ["O", 0.3426, 0.3627, 0.6819], ["Si", 0.5654, 0.5217, 0.5179], ["O", 0.8983, 0.2827, 0.6821], ["O", 0.1236, 0.1278, 0.9905], ["Si", 0.7086, 0.0719, 0.9006], ["O", 0.5633, 0.9688, 0.6546], ["O", 0.5236, 0.2902, 0.8735], ["O", 0.4395, 0.7215, 0.9565], ["O", 0.4635, 0.0644, 0.4566], ["O", 0.632, 0.6254, 0.9875], ["O", 0.3739, 0.386, 0.9874], ["Si", 0.6211, 0.5247, 0.8095], ["Nb", 0.2893, 0.5692, 0.5588], ["O", 0.8717, 0.3659, 0.4308], ["O", 0.6607, 0.4595, 0.5506], ["O", 0.9503, 0.1038, 0.6298], ["Si", 0.8576, 0.6481, 0.839], ["O", 0.5811, 0.9032, 0.4934], ["O", 0.0887, 0.9079, 0.5726], ["Si", 0.8285, 0.4848, 0.91], ["Si", 0.483, 0.1904, 0.9081], ["Si", 0.658, 0.7776, 0.5008], ["O", 0.5887, 0.9389, 0.5748], ["O", 0.7232, 0.1447, 0.6586], ["O", 0.3647, 0.9142, 0.617]]}, "definitions": "The barrier for holes is the channel's valence edge less the insulator's, and that for electrons is the insulator's conduction edge less the channel's. By our own rule, the glass's valence edge passes over one filled level for every 20 anions, which in oxides usually puts it 0.2 to 0.7 eV under the highest, and with nitrogen can put it further. Its conduction edge passes over up to as many empty levels that are spread over fewer than ten atoms.", "run_times": ["r²SCAN and HSE06 on the channel's crystal in our DFT code (8 atoms): 26 s on 16 vCPUs (Intel Xeon).", "melt, quench and vibrations of the glass with PET-MAD, 6 runs (113 atoms): 2,603 to 3,051 s each on 4 vCPUs (AMD EPYC).", "r²SCAN relaxation of the glass in our DFT code, 6 runs (113 atoms): 96 to 999 s each on 16 vCPUs (AMD EPYC, Intel Xeon).", "levels of the glass in our DFT code, once with HSE06 and twice with dielectric-dependent PBE0, 6 runs (113 atoms): 192 to 512 s each on 16 vCPUs (AMD EPYC, Intel Xeon).", "melt and quench of the insulator on the channel with PET-MAD, 10 runs (229 atoms): 952 to 2,413 s each on 16 vCPUs (AMD EPYC).", "r²SCAN relaxation of the stack in our DFT code, 10 runs (229 atoms): 85 to 433 s each on 16 vCPUs (AMD EPYC, Intel Xeon)."]}